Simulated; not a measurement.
{"formula": "CuHP2O6", "space_group": "C2/c", "property": "spin–orbit splittings at the band edges", "method": {"name": "r²SCAN with spin–orbit coupling", "program": "dft", "known_error": "In our tests on 11 semiconductors with no atom heavier than tellurium, r²SCAN's split-off energies were typically 5% under the measured ones (in Carrier and Wei, arXiv:cond-mat/0403409), while its gaps are usually too narrow, and its spin splittings have had only one test against measurement (Sakano et al., arXiv:1205.3005)."}, "notes": ["The bands, and so the gap, were made self-consistent with spin–orbit coupling, with no atom moved.", "The crystal has an inversion, which with time reversal keeps every level twofold, so no band's spins are split.", "Coordinates of k are in the reciprocal axes of the conventional cell.", "The remaining notes are on the crystal's structure and ground state.", "r²SCAN binds monovalent Cu in oxides too weakly against divalent Cu and the metal, by about 0.1 eV for each Cu atom in our test against measurement. So it makes Cu₂O unstable against CuO and Cu, though the real one is stable.", "r²SCAN+rVV10 puts Cu's and Ag's filled d levels too high, so such a compound's gap is typically 0.8 to 1.5 eV too narrow, and can close."], "values": {"r²SCAN_gap_without_the_coupling_eV": 2.36, "r²SCAN_gap_with_the_coupling_eV": 2.35, "valence_top_at": "zone-boundary point k = (1, 0, 0)", "conduction_bottom_at": "Γ", "valence_spin_splitting_meV": 0, "valence_spin_splitting_coefficient_α_eV_Å": 0, "conduction_spin_splitting_meV": 0, "conduction_spin_splitting_coefficient_α_eV_Å": 0}, "structure": {"cell": {"a": 10.563, "b": 9.921, "c": 4.59, "beta": 108.69}, "sites": [["Cu", "4e", 0, 0.0917, 0.25], ["H", "4e", 0, 0.6963, 0.25], ["P", "8f", 0.1857, 0.4106, 0.6449], ["O", "8f", 0.093, 0.2983, 0.6571], ["O", "8f", 0.1451, 0.4564, 0.2937], ["O", "8f", 0.1696, 0.1165, 0.2215]], "relaxed_in": "r²SCAN+rVV10", "starting_structure": "a calculated one from the Alexandria database"}, "ground_state": {"method": "r²SCAN+rVV10", "program": "dft", "energy_above_hull_meV_per_atom": 58, "magnetic_order": "none"}, "notes_on_the_results": {"notes": ["Without the coupling, neither edge is a threefold level that lies clear of the other bands, so no split-off energy is given."]}, "run_times": {"this_property": ["r²SCAN single point (20 atoms, 40 k-points): 9 s on 4 vCPUs (Intel Xeon).", "r²SCAN single point (20 atoms, 168 k-points): 5 s on 16 vCPUs (AMD EPYC).", "r²SCAN single point with band energies (20 atoms, 40 k-points, bands at 105 k-points): 6 s on 16 vCPUs (AMD EPYC).", "r²SCAN single point with band energies (20 atoms, 40 k-points, bands at 10 k-points): 9 s on 4 vCPUs (Intel Xeon).", "r²SCAN+SOC single point with band energies (20 atoms, 40 k-points, with a search for the band edges over many further k-points): 9 s on 16 vCPUs (AMD EPYC).", "Together these used 6.5 vCPU-minutes."]}}